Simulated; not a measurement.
{"formula": "Mg2SnF6", "space_group": "P-31m", "property": "relaxed structure and formation energy", "method": {"name": "r²SCAN", "program": "dft", "known_error": "On oxides and halides in our tests, it missed measured formation enthalpies by 0.07 eV per atom and volumes by 1% on average. Its competing phases and elements may have used any of our builds. Put on one zero, their energies agreed within 0.13 meV per atom in nine of ten, but about one magnetic run in fifty ended in another state."}, "notes": ["A learned potential took the relaxation's first steps, and DFT finished it. No distortion of lower symmetry was looked for, except any that an order of spins or orbitals brings, so the crystal may be unstable against one.", "The values with spin–orbit coupling rest on a further run, with no atom moved. All the others leave it out.", "The hull is built from a list of measured and predicted phases of these elements, in the same method. Most of those were relaxed by a learned potential and then loosely by DFT, which in a few left the potential's cell as it was.", "The formation energy is relative to hcp Mg, grey Sn and F₂ molecules.", "Our list of phases has no other structure of this formula, so none was compared.", "The gap of a halide in r²SCAN is typically 25 to 35% too narrow, by our tests."], "values": {"formation_energy_eV_per_atom": -3.293, "energy_above_hull_meV_per_atom": 66, "cohesive_energy_eV_per_atom": 4.62, "band_gap_eV": 4.65, "gap_is_direct": false, "least_direct_gap_eV": 4.78, "density_g_per_cm3": 3.83, "volume_Å3_per_atom": 13.54, "magnetic_order": "none", "formation_energy_with_spin_orbit_eV_per_atom": -3.288, "band_gap_with_spin_orbit_eV": 4.59, "least_direct_gap_with_spin_orbit_eV": 4.72, "dimensions_of_bonding": 3, "is_polar": false, "nearest_neighbours_Å": {"Mg–F": 1.99, "Sn–F": 2.43}, "neighbours": {"Mg": "6 F at 1.99 Å [MgF₆ octahedron, angles 80 to 93°]", "Sn": "6 F at 2.43 Å [SnF₆ octahedron, angles 87 to 93°]", "F": "2 Mg at 1.99 Å (100° apart) and 1 Sn at 2.43 Å"}, "shortest_distances_of_other_pairs_Å": {"Mg–Mg": 3.03, "Mg–Sn": 3.96}, "lowest_mixture_of_other_formulas": [{"formula": "MgF2", "space_group": "P4_2/mnm", "share_of_atoms": 0.667, "formation_energy_eV_per_atom": -3.835, "structure_is_from": "the Materials Project"}, {"formula": "SnF2", "space_group": "Pbcn", "share_of_atoms": 0.333, "formation_energy_eV_per_atom": -2.406, "structure_is_from": "our own calculations"}], "energy_above_that_mixture_meV_per_atom": 66}, "structure": {"cell": {"a": 5.255, "c": 5.095}, "sites": [["Mg", "2c", "1/3", "2/3", 0], ["Sn", "1b", 0, 0, 0.5], ["F", "6k", 0.3669, 0, 0.2109]], "relaxed_in": "r²SCAN", "before_relaxation": {"source": "a calculated one from the Alexandria database", "space_group": "P-31m", "cell": {"a": 5.342, "c": 5.128}, "sites": [["Mg", "2c", "1/3", "2/3", 0], ["Sn", "1b", 0, 0, 0.5], ["F", "6k", 0.366, 0, 0.2115]]}}, "notes_on_the_results": {"notes": ["Through its 6 F, Mg shares edges with 3 Mg, and corners with 6 Sn. Through its 6 F, Sn shares corners with 12 Mg.", "The SnF₂ in the mixture lies 4 meV per atom below a measured form, which is in space group C2/c (COD 1523455).", "The relaxed crystal is itself among the listed phases, one from Alexandria.", "No moments survive from a start with parallel spins.", "The band gap is indirect, from a point near k = (0.65, −0.33, 0.19) to A. The least direct gap lies at A. Here k is in the reciprocal axes of the conventional cell."]}, "run_times": {"relaxation_and_ground_state": ["The learned potential PET-MAD, first guess at the structure, which DFT may not use (9 atoms): 9 s on 4 vCPUs (Intel Xeon).", "r²SCAN single point, 2 runs (9 atoms): 4 s (96 k-points, spin-polarised) and 6 s (4×4×4 k-mesh) on 4 vCPUs.", "r²SCAN relaxation, 2 runs (9 atoms): 6 s (392 k-points, 2 steps) and 16 s (96 k-points, 6 steps) on 4 vCPUs (AMD EPYC).", "r²SCAN single point with band energies, 3 runs (9 atoms, 96 k-points): from 4 s (bands at 15 k-points) to 8 s (bands at 66 k-points) on 4 vCPUs, summing to 17 s.", "r²SCAN+SOC single point with band energies (9 atoms, 4×4×4 k-mesh, bands at 8 k-points): 12 s on 4 vCPUs (AMD EPYC).", "Together these used 4.7 vCPU-minutes."]}}